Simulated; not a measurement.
{"formula": "SrIrAl4", "space_group": "Cmcm", "property": "relaxed structure and formation energy", "method": {"name": "r²SCAN", "program": "dft", "known_error": "On alloys and other crystals with few anions or none in our tests, it missed measured formation enthalpies by 0.05 eV per atom and volumes by 1.5% on average. Its competing phases and elements may have used any of our builds. Put on one zero, their energies agreed within 0.13 meV per atom in nine of ten, but about one magnetic run in fifty ended in another state."}, "notes": ["A learned potential took the relaxation's first steps, and DFT finished it. No distortion of lower symmetry was looked for, except any that an order of spins or orbitals brings, so the crystal may be unstable against one.", "The values with spin–orbit coupling rest on a further run, with no atom moved. All the others leave it out.", "The hull is built from a list of measured and predicted phases of these elements, in the same method. Most of those were relaxed by a learned potential and then loosely by DFT, which in a few left the potential's cell as it was.", "In our tests the cohesive energies of 22 transition metals missed by 0.4 eV per atom on average, and a compound carries its elements' errors in proportion.", "The states at the Fermi level are averaged over about 0.1 eV.", "A label such as Al1 counts that element's sites, in the structure's order.", "The formation energy is relative to fcc Sr (ferromagnetic in r²SCAN, unlike the real metal; the moments lower that metal by about 8 meV per Sr atom), fcc Ir and fcc Al."], "values": {"formation_energy_eV_per_atom": -0.529, "energy_above_hull_meV_per_atom": 106, "cohesive_energy_eV_per_atom": 4.41, "band_gap_eV": 0.0, "states_at_fermi_level_per_eV_per_atom": 0.39, "unenhanced_sommerfeld_coefficient_mJ_per_K2_per_mol_of_atoms": 0.91, "density_g_per_cm3": 5.41, "volume_Å3_per_atom": 19.82, "magnetic_order": "none", "formation_energy_with_spin_orbit_eV_per_atom": -0.523, "band_gap_with_spin_orbit_eV": 0.0, "states_at_fermi_level_with_spin_orbit_per_eV_per_atom": 0.39, "dimensions_of_bonding": 3, "is_polar": false, "nearest_neighbours_Å": {"Ir–Al": 2.42, "Al–Al": 2.67, "Sr–Al": 3.2}, "neighbours": {"Sr": "13 Al at 3.20 to 3.50 Å and 2 Ir at 3.35 Å", "Ir": "7 Al (1 at 2.42, 2 at 2.51 and 4 at 2.55 Å) and 2 Sr at 3.35 Å", "Al1": "6 Al (4 at 2.99 and 2 at 3.19 Å) and 4 Sr at 3.35 Å", "Al2": "1 Ir at 2.42 Å, 8 Al (4 at 2.99 and 4 at 3.15 Å) and 3 Sr (1 at 3.20 and 2 at 3.50 Å) [distorted cuboctahedron]", "Al3": "3 Ir (1 at 2.51 and 2 at 2.55 Å), 6 Al at 2.67 to 3.19 Å and 3 Sr (2 at 3.21 and 1 at 3.38 Å)"}, "lowest_mixture_of_other_formulas": [{"formula": "Sr2Ir3Al9", "space_group": "Cmcm", "share_of_atoms": 0.778, "formation_energy_eV_per_atom": -0.737, "structure_is_by_analogy": true}, {"formula": "SrAl4", "space_group": "I4/mmm", "share_of_atoms": 0.139, "formation_energy_eV_per_atom": -0.26, "structure_is_from": "the Materials Project"}, {"formula": "SrAl2", "space_group": "Imma", "share_of_atoms": 0.083, "formation_energy_eV_per_atom": -0.3, "structure_is_from": "the Materials Project"}], "energy_above_that_mixture_meV_per_atom": 106}, "structure": {"cell": {"a": 4.217, "b": 16.454, "c": 6.857}, "sites": [["Sr", "4c", 0, 0.3814, 0.25], ["Ir", "4c", 0, 0.7233, 0.25], ["Al", "4a", 0, 0, 0], ["Al", "4c", 0, 0.576, 0.25], ["Al", "8f", 0, 0.1927, 0.0552]], "relaxed_in": "r²SCAN", "before_relaxation": {"source": "a calculated one from the Alexandria database", "space_group": "Cmcm", "cell": {"a": 4.224, "b": 16.537, "c": 6.886}, "sites": [["Sr", "4c", 0, 0.3816, 0.25], ["Ir", "4c", 0, 0.7232, 0.25], ["Al", "4a", 0, 0, 0], ["Al", "4c", 0, 0.5754, 0.25], ["Al", "8f", 0, 0.1914, 0.0541]]}}, "notes_on_the_results": {"notes": ["Another structure of this formula, one built by analogy with a form of SrIrIn₄, in space group Pmma, lies 92 meV per atom below the crystal. That structure has a formation energy of −0.621 eV per atom and 19.9 Å³ per atom, and is listed with 12 atoms in its primitive cell. On its own mesh of k-points, that structure's gap is zero in r²SCAN.", "No moments survive from a start with parallel spins."]}, "run_times": {"relaxation_and_ground_state": ["The learned potential PET-MAD, first guess at the structure, which DFT may not use (12 atoms): 18 s on 4 vCPUs (AMD EPYC).", "r²SCAN single point, 4 runs (12 atoms): from 15 s (160 k-points, light settings) to 25 s (360 k-points) on 4 vCPUs (Intel Xeon), summing to 84 s.", "r²SCAN relaxation, 2 runs (12 atoms): 5 s (162 k-points, 6 steps) and 64 s (360 k-points, 4 steps) on 16 vCPUs.", "r²SCAN single point with band energies (12 atoms, 200 k-points, bands at 186 k-points): 4 s on 16 vCPUs (AMD EPYC).", "r²SCAN single point with density of states (12 atoms, 135 k-points, 1,080-point k-mesh for the density of states): 4 s on 16 vCPUs (AMD EPYC).", "r²SCAN+SOC single point with density of states (12 atoms, 135 k-points, 1,080-point k-mesh for the density of states): 31 s on 16 vCPUs (Intel Xeon).", "Together these used 36 vCPU-minutes."]}}